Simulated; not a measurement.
{"formula": "Cd2GeO4", "space_group": "Pnma", "property": "Bader charges", "method": {"name": "r²SCAN, with Bader's analysis of the density", "program": "our DFT code", "known_error": "In our tests on over 100 crystals, our DFT code's and VASP's mean charges of an element differed by 0.01 e in the median, and by about 0.3 e at most, in perchlorates, where our DFT code's match a calculation with all the electrons."}, "notes": ["A Bader charge is not an oxidation state: in a salt it's usually smaller, and in an alloy it also counts how the atoms share the space.", "Our own script averages the atoms' charges, and gives any maximum of the density on a bond between two like atoms of a non-metal or metalloid to those atoms.", "The remaining notes are on the crystal's structure and ground state.", "The gap of an oxide of Zn, Cd, In or tetravalent Sn in r²SCAN is often half the real one."], "structure": {"cell": {"a": 11.179, "b": 6.597, "c": 5.22}, "sites": [["Cd", "4a", 0, 0, 0], ["Cd", "4c", 0.2197, 0.25, 0.4883], ["Ge", "4c", 0.4017, 0.25, 0.933], ["O", "4c", 0.0471, 0.25, 0.7105], ["O", "4c", 0.4038, 0.25, 0.2668], ["O", "8d", 0.1652, 0.539, 0.2801]], "relaxed_in": "r²SCAN", "starting_structure": "a measured one from the Crystallography Open Database"}, "values": {"mean_charges_e": {"Cd": 1.35, "Ge": 2.39, "O": -1.27}, "mean_basin_volumes_Å3": {"Cd": 15.0, "Ge": 8.3, "O": 14.5}}, "ground_state": {"method": "r²SCAN", "program": "our DFT code", "energy_above_hull_meV_per_atom": 0, "magnetic_order": "none"}, "run_times": {"this_property": ["Our DFT code, r²SCAN single point with Bader charges (28 atoms, 108 k-points): 18 s on 16 vCPUs (AMD EPYC)."]}}